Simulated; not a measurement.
{"fragment": "Al", "formula": "Al", "face": "Ru(0001)", "about": "Part of a network of reactions for the thermal atomic layer deposition of Ru on itself. The slab was cut from the crystal at rev-vdW-DF2's lattice (a = 2.711, c = 4.276 Å), and is 6.4 Å thick, with its lowest 50% of atoms held. In rev-vdW-DF2's tests of this slab with Cl, CO and an adatom, a finer k-mesh than the energies' moved an energy of adsorption by up to 0.01 eV (0.5%), a wider cell (where the site was the same) by 0.01 eV (0.6%), and more held layers by 0.07 eV (3.3%), where the percentages are of those energies' mean size.", "method": "Plane-wave PAW DFT. rev-vdW-DF2 made the structures and vibrations, from starts that learned potentials proposed, and r²SCAN+rVV10, optB88-vdW and RPBE are single points on those structures. optB88-vdW is close kin to rev-vdW-DF2, so their agreement shows little, and RPBE has no dispersion, so it binds large fragments too weakly. A star marks what is adsorbed. Each fragment is alone in its cell on a clean face, where a film that grows is crowded and rough. Energies are electronic, with no zero-point energy unless they say so. The slab is Ru64, with its lowest 32 atoms held, in a cell of 1.02 nm² by 22.5 Å, with a dipole correction. Its k-mesh is 2×2 shifted for structures and 3×3 shifted for energies, which are extrapolated from a Gaussian smearing of 0.2 eV. Each energy had a search for lower electronic states. rev-vdW-DF2's also tested for a magnet, and the other methods have spin only where it found one. Free molecules and solids were relaxed in rev-vdW-DF2 too, in cells and meshes of their own, and each method has one cutoff for them and the slab. Atoms count as bonded within 1.22 times the sum of their covalent radii plus 0.1 Å, and hollows of different stacking aren't told apart. Wavenumbers are with the slab held still, so by the reduced mass the stretch of a bond to one of its atoms is too low, by up to about half where that atom is much the lighter.", "search": "The learned potential PET-MAD relaxed 32 starts, which were made by docking it at random sites. Another learned potential relaxed 48 more starts. DFT relaxed 2 of the proposed structures.", "known_errors": ["Against 9 binding energies of H, O and small molecules on Ru, Rh and Ir, derived from measurements, the mean absolute error was 0.33 eV (29% of the mean size) in rev-vdW-DF2, 0.49 (43%) in r²SCAN+rVV10, 0.33 (29%) in optB88-vdW and 0.29 (25%) in RPBE. In rev-vdW-DF2, all of them were too strong. RPBE's error is mostly that of NH₃ and two alkanes, which it binds too weakly or not at all. In rev-vdW-DF2, 7 differences between them of over 0.2 eV (0.61 on average) were 25% off, and 100% had the right sign. So rev-vdW-DF2 missed our pass mark (0.2 eV and 25%, with differences under 50% off and 85% right in sign). Trends between faces are barely tested. No measured case had a halogen, a precursor or a large ligand, or was on Mo or a compound.", "A random 75 early fragments were searched again, about three times as hard and from another seed. In rev-vdW-DF2 that found a state over 0.1 eV lower (3% of a mean formation energy) in 6 of them, by at most 0.8 eV. The larger ones among them had had about 50 to 65 starts on PET-MAD, where later ones have 112."], "formation_energy_eV": {"reaction": "Al(solid) → Al*", "rev-vdW-DF2": -0.83, "r²SCAN+rVV10": -0.79, "optB88-vdW": -0.88, "RPBE": -0.51, "range": "0.37 eV, 49% of their mean size (0.09 eV without RPBE)", "signs": "agree"}, "in_rev-vdW-DF2": {"bonded": "Al to 3 Ru", "bonds_to_the_slab_Å": {"Al1–Ru(s)": [2.48, 2.48, 2.49]}, "bader_charge_e": 1.02, "work_function_eV": {"clean": 5.3, "with_it": 4.9}, "d_band_centre_of_the_bonded_atoms_when_clean_eV": -1.46, "largest_move_of_a_slab_atom_Å": 0.1, "wavenumbers_cm-1": "151 153 295", "poses_and_their_eV_above_it_on_the_structures_mesh": [["Al to 3 Ru", 0.0], ["Al to 3 Ru", 0.11]], "structure_Å": "Al1 0.00 0.00 1.88; Ru(s) 1.43 -0.83 0.02; Ru(s) 0.00 1.66 0.02; Ru(s) -1.43 -0.83 0.02"}, "run_times": ["a search for a fragment's poses with the learned potential PET-MAD (65 atoms): 43 s on 16 vCPUs (AMD EPYC).", "relaxations with a learned potential, and not DFT (65 atoms): 3 s on one shared H100.", "rev-vdW-DF2 relaxation of a slab, 3 runs (64 to 65 atoms): 29 to 45 s each on 16 vCPUs (AMD EPYC).", "rev-vdW-DF2 single point on a slab, with a search for lower electronic states, 3 runs (64 to 65 atoms): 16 to 324 s each on 16 vCPUs (AMD EPYC, Intel Xeon).", "r²SCAN+rVV10 single point on a slab, with a search for lower electronic states, 2 runs (64 to 65 atoms): 112 to 130 s each on 16 vCPUs (AMD EPYC).", "optB88-vdW single point on a slab, with a search for lower electronic states, 2 runs (64 to 65 atoms): 32 to 60 s each on 16 vCPUs (AMD EPYC, Intel Xeon).", "RPBE single point on a slab, with a search for lower electronic states, 2 runs (64 to 65 atoms): 24 to 56 s each on 16 vCPUs (AMD EPYC).", "rev-vdW-DF2 force constants of an adsorbate by finite differences in the DFT code (65 atoms): 68 s on 16 vCPUs (AMD EPYC)."]}